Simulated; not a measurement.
{"formula": "SrCaSn", "space_group": "Pnma", "property": "point defect", "of": {"defect": "N on Sn's site"}, "method": {"name": "HSE06 supercell at one k-point, with the atoms held where r²SCAN left them after a search in PBEsol, and corrected for its size", "program": "VASP 6.6.1, with our DFT code for the band gap and the permittivities, our DFT code for the step to the valence-band top, and pydefect 0.10.1 for the correction", "known_error": "Twenty donors' levels were 0.13 eV from measured ones on average, but the eight deeper than 0.1 eV were 0.3 off and the worst 1.2. Any check of this hybrid's levels against measurement, here or in the notes, used r²SCAN's step from the supercell's highest filled level to the valence-band top. None was repeated with the hybrid's own step, which is used here. That step is calculated in our DFT code, and is taken to be the same in VASP."}, "notes": ["Charges from +1 to −3 were calculated, in a supercell of 48 atoms whose images lie 12.8 Å apart. There, at one mean-value k-point, away from Γ, VASP relaxed 25 defect structures with PBEsol, and then, with r²SCAN, the best at each charge that the defect held. A relaxation stops, often at its first step in the second functional, once it is predicted to gain under 4 meV more in the first or 8 meV in the second, and that gain is counted. One that runs out of steps may have up to 50 meV left. The size correction (after Kumagai and Oba) uses a static permittivity of 22 to 23 by axis.", "Only the nearest neighbours are listed, so longer bonds may be left out."], "caution": "Some of these results are doubtful; see the notes after them.", "values": {"host_band_gap_eV": 0.67, "stable_charges": [1, 0], "transition_levels": [{"charges": "+1/0", "above_valence_band_eV": 0.4, "below_conduction_band_eV": 0.27}]}, "structure": {"cell": {"a": 8.455, "b": 5.17, "c": 9.609}, "sites": [["Sr", "4c", 0.0211, 0.25, 0.1821], ["Ca", "4c", 0.1488, 0.25, 0.5714], ["Sn", "4c", 0.2652, 0.25, 0.8916]], "relaxed_in": "r²SCAN", "starting_structure": "a measured one from the Crystallography Open Database"}, "ground_state": {"method": "r²SCAN", "program": "our DFT code", "energy_above_hull_meV_per_atom": 0, "magnetic_order": "none"}, "notes_on_the_results": {"notes": ["VASP then ran HSE06 on four of the defect's structures and on the perfect cell, with the atoms held. Those are the states that were stable in r²SCAN or might become so, and the hybrid hasn't tested any other charge. The valence-band top is the perfect cell's highest level, moved by HSE06's own step from its k-point to the true top, and the gap of 0.7 eV is HSE06's by our DFT code. These values leave out spin–orbit coupling, which narrows the ground state's gap by 0.04 eV. The step from the perfect cell's highest filled level to the valence-band top is 0.12 eV, by two HSE06 runs in our DFT code on r²SCAN's structures: the perfect supercell at its one k-point, and the crystal's own cell on a k-mesh. Having only one k-point shifts that level, usually downwards through the exact exchange, and counting the step from it cancels that error.", "As the Fermi level rises through the gap, the defect's charge goes from +1 to 0. (+1/0) lies 0.40 eV above the valence-band top and 0.27 eV below the conduction-band bottom. No negative state was found to be stable in the gap (though the crossing (0/−1) lies only 0.02 eV inside the conduction band).", "Counting from the valence-band top, the study from r²SCAN's energies, in the same gap, has (+1/0) at 0.39 eV.", "At a charge of +1, it has 3 Ca at 2.33 to 2.39 Å and 2 Sr at 2.53 to 3.54 Å, where Sn had 4 Ca at 3.19 to 3.26 Å and 5 Sr at 3.47 to 3.74 Å (of which 3 Sr are now 4.40 to 4.98 Å away and 1 Ca is now 4.32 Å away), and lies 1.3 Å off the site, and one Ca atom has moved 0.8 Å towards the defect's site. At a charge of 0, with one unpaired electron and 37% of the atoms' spin on one N, it has 3 Ca at 2.29 to 2.32 Å and 2 Sr at 2.45 to 3.43 Å, where Sn had 4 Ca at 3.19 to 3.26 Å and 5 Sr at 3.47 to 3.74 Å (of which 3 Sr are now 4.50 to 5.03 Å away and 1 Ca is now 4.54 Å away), and lies 1.5 Å off the site, and 2 Ca atoms have moved 0.7 to 0.8 Å towards the defect's site.", "Not every starting structure settled in the search for a distortion that traps an electron at a charge of +1, so a lower state at a charge of 0 may have been missed.", "The remaining notes are on the crystal's structure and ground state.", "At its size, the gap in r²SCAN is typically 20 to 40% too narrow, by our tests, and can be under half the real one."]}, "run_times": {"this_property": ["Our DFT code, r²SCAN single point, 2 runs (12 atoms): 11 s (24 k-points) and 19 s (90 k-points) on 4 vCPUs (AMD EPYC).", "Our DFT code, HSE06 single point with band energies (12 atoms, 54 k-points, bands at 4 k-points): 2.5 min on 32 vCPUs (AMD EPYC).", "Our DFT code, r²SCAN single point with band energies (12 atoms, 54 k-points, bands at 4 k-points): 13 s on 4 vCPUs (AMD EPYC).", "Our DFT code, r²SCAN DFPT Γ-point phonons, permittivity and Born charges with their ground state (12 atoms, 90 k-points, further k-points of its own for the field's response): 2.3 min on 16 vCPUs (AMD EPYC).", "pydefect, finite-size charge corrections, 30 runs: 2 to 3 s each on 4 vCPUs (AMD EPYC), summing to 73 s.", "Our DFT code, HSE06 single point of the perfect supercell for the step to the valence-band top (48 atoms, 1 k-point): 34 s on 16 vCPUs (Intel Xeon).", "Our DFT code, HSE06 single point with band edges for the step to the valence-band top (12 atoms, 45 k-points): 22 s on 16 vCPUs (Intel Xeon).", "Its runs, timed or not, include those on the perfect crystal, and the semilocal search for the defect's structures."]}}